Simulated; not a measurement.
{"formula": "FrNbF6", "space_group": "P4_2/mcm", "property": "refractive index and optical absorption", "method": {"name": "r²SCAN with spin–orbit coupling, by independent particles, with the shift that would give HSE06's gap without the coupling, and without excitons, local fields or phonons", "program": "dft", "known_error": "In our tests it missed 15 measured gaps of compounds of Tl, Pb or Bi by 0.4 eV on average, mostly too low, and eight refractive indices were 4% too high."}, "notes": ["Each transition is smeared by 0.1 eV, which limits how well an onset is placed.", "The onsets share the error of HSE06's gap. We have no test on such crystals, and in our tests on other compounds of early transition metals HSE06 was usually wider than the measured gap, mostly an edge of absorption, by 0.4 to 1.0 eV.", "The remaining notes are on the crystal's structure and ground state.", "Rough estimates, from structures that learned potentials relaxed, put some other structures of this formula higher, and DFT didn't calculate them.", "Nearly all the compounds of Fr from which the hull is built are copies of like elements' compounds, so a missing competing phase is likelier than usual.", "The gap of a halide in r²SCAN is typically 25 to 35% too narrow, by our tests.", "With spin–orbit coupling a gap in r²SCAN is usually too narrow, so it needn't be nearer the real one than the gap without."], "values": {"refractive_index_at_long_wavelengths": 1.48, "electronic_permittivity": 2.19, "refractive_index_at_589_nm": 1.49, "birefringence_at_long_wavelengths": 0.0, "birefringence_at_589_nm": 0.0, "abbe_number": 57, "onset_of_direct_absorption_at_1_per_μm_eV": 7.38, "onset_above_band_gap_eV": 0.03, "onset_of_direct_absorption_at_10_per_μm_eV": 7.49, "direct_absorption_at_589_nm_per_μm": 0, "efficiency_of_an_ideal_solar_cell_0.5_μm_thick_by_direct_absorption_percent": 0.0}, "structure": {"cell": {"a": 5.792, "c": 10.438}, "sites": [["Fr", "2b", 0, 0, 0.25], ["Nb", "2c", 0.5, 0.5, 0], ["F", "4i", 0.2665, 0.2665, 0], ["F", "8o", 0.3355, 0.3355, 0.3714]], "relaxed_in": "r²SCAN", "starting_structure": "a guess, made by putting other elements into another crystal's structure, with its cell estimated from like compounds, by learned potentials and a fit to DFT's volumes"}, "ground_state": {"method": "r²SCAN", "program": "dft", "energy_above_hull_meV_per_atom": 0, "magnetic_order": "none"}, "notes_on_the_results": {"notes": ["Every transition is moved up by 1.42 eV, which without the coupling would make the least direct gap 7.60 eV, as in HSE06. The coupling narrows r²SCAN's least direct gap by 0.22 eV, to 5.96 eV, which the shift makes 7.38 eV. It narrows r²SCAN's band gap by 0.22 eV, and the same change turns the 7.57 eV in HSE06 into 7.35 eV.", "Up to 14 eV, the mean ε₂, smoothed by 0.1 eV, has peaks of 6.0 at 8.3 eV and 3.1 at 12.5 eV.", "Without the coupling, by the same functional and shift, absorption would reach 1 per μm at 7.64 eV, which is 0.07 eV above its band gap of 7.57 eV; the index at 589 nm would be 1.49; the Abbe number would be 58.5; a film's efficiency would be 0.0%.", "HSE06's own gap with the coupling is 7.03 eV, where this spectrum takes 7.35."]}, "run_times": {"this_property": ["r²SCAN single point (16 atoms, 36 k-points): 11 s on 4 vCPUs (AMD EPYC).", "HSE06 single point with band energies (16 atoms, 18 k-points, bands at 6 k-points): 30 s on 16 vCPUs (AMD EPYC).", "r²SCAN+SOC single point with band energies (16 atoms, 36 k-points, with a search for the band edges over many further k-points): 3.9 min on 16 vCPUs (AMD EPYC).", "r²SCAN+SOC single point with independent-particle optics (16 atoms, 75 k-points, 4,800-point k-mesh for the optics, 164 empty bands): 36 min on 32 vCPUs (AMD EPYC).", "r²SCAN single point with independent-particle optics (16 atoms, 75 k-points, 4,800-point k-mesh for the optics, 82 empty bands): 4.5 min on 16 vCPUs (AMD EPYC).", "r²SCAN single point with independent-particle optics (16 atoms, 75 k-points, 82 empty bands, k·p interpolation between the k-points): 4.4 min on 4 vCPUs (AMD EPYC).", "Together these used 22 vCPU-hours."]}}